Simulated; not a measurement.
{"formula": "BaGeF4", "space_group": "P4/nmm", "property": "effective masses", "method": {"name": "r²SCAN+rVV10 without spin–orbit coupling or phonons, as the bare bands' conductivity masses, averaged over each edge's carriers at 300 K", "program": "The DFT code and BoltzTraP2 26.3.1", "known_error": "In our tests against HSE06 with spin–orbit coupling, r²SCAN's mean masses were 8% off for the electrons of 12 semiconductors and 13% off for the holes of nine, which were mostly too light."}, "notes": ["A carrier's mass is the harmonic mean over directions.", "The distance to the next band is the least at one k-point, among the states within 0.1 eV of the edge.", "Values are capped at 50 mₑ. A heavier mass is only rough, and the interpolation's noise can make it far too light.", "The remaining notes are on the crystal's structure and ground state.", "The gap of a halide in r²SCAN+rVV10 is typically 25 to 35% too narrow, by our tests."], "structure": {"origin_choice": 2, "cell": {"a": 4.237, "c": 10.295}, "sites": [["Ba", "2c", 0.25, 0.25, 0.1487], ["Ge", "2c", 0.25, 0.25, 0.6168], ["F", "2a", 0.75, 0.25, 0], ["F", "2c", 0.25, 0.25, 0.7985], ["F", "4f", 0.75, 0.25, 0.3363]], "relaxed_in": "r²SCAN+rVV10", "starting_structure": "a calculated one from the Open Quantum Materials Database"}, "values": {"electron_mass_mₑ": 0.74, "electron_masses_by_direction_mₑ": {"in the ab plane": 0.5, "along c": 12}, "electron_density_of_states_mass_mₑ": 1.8, "effective_density_of_conduction_states_at_300_K_per_cm3": 6e+19, "conduction_bottom_at": "M", "distance_to_the_next_conduction_band_eV": 0.0, "hole_mass_mₑ": 2.5, "hole_masses_by_direction_mₑ": {"in the ab plane": 1.7, "along c": "over 50"}, "hole_density_of_states_mass_mₑ": 6.6, "effective_density_of_valence_states_at_300_K_per_cm3": 4.3e+20, "valence_top_at": "M", "distance_to_the_next_valence_band_eV": 0.0}, "ground_state": {"method": "r²SCAN+rVV10", "program": "dft", "energy_above_hull_meV_per_atom": 81, "magnetic_order": "none"}, "notes_on_the_results": {"notes": ["Two bands meet at the conduction bottom.", "Holes, whose edge lies at M: 1.67 mₑ in the ab plane and over 910 along c, with a harmonic mean of 2.50. Their density-of-states mass, with all bands and valleys, is 6.62 mₑ. Two bands meet at the edge."]}, "run_times": {"this_property": ["r²SCAN+rVV10 single point with band energies, 2 runs (12 atoms, 64 k-points): 7 s (bands at 2 k-points) and 11 s (bands at 40 k-points) on 4 vCPUs (AMD EPYC).", "r²SCAN+rVV10 single point with band energies, 5 runs (12 atoms, 64 k-points): from 9 s (bands at 184 k-points) to 15 s (bands at 130 k-points) on 16 vCPUs (AMD EPYC), summing to 53 s.", "BoltzTraP2, band interpolation and Boltzmann transport (12 atoms, 4 bands, 537 irreducible k-points): 17 s on 4 vCPUs (AMD EPYC).", "Together these used 16 vCPU-minutes."]}}